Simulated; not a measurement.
{"formula": "Ti2MoCo", "space_group": "P4/mmm", "property": "electric field gradients and quadrupole couplings", "method": {"name": "r²SCAN", "program": "dft", "known_error": "In our tests on 74 crystals, none a known magnet or with a U, 83 quadrupole couplings lay typically 10% from the measured ones, but small ones can be far off, and in four salts with nearly degenerate d orbitals Fe's Mössbauer splittings were mostly 1.6 to 3 times too large."}, "notes": ["The gradients are for atoms at rest. Vzz is the tensor's principal value of largest size. A coupling is the size of eQVzz/h, for the isotope's tabulated quadrupole moment Q (Stone, IAEA, INDC(NDS)-0833, 2021).", "The gradients are those of the magnetic state, whose order, uneven filling of the orbitals or slight distortion can give a site a gradient or an asymmetry that the structure's symmetry forbids. Where it makes a site's atoms differ, the largest is given. An NQR line leaves out the hyperfine field of that order, which would split it.", "The remaining notes are on the crystal's structure and ground state.", "r²SCAN puts the magnetic metals Cr, Fe and Co too low in energy beside many of their compounds, so one that has been made can seem unstable, most of all where that element is among its competing phases.", "r²SCAN can give a metal moments that are too large, or that the real one lacks, and can choose the wrong order."], "caution": "Some of these results are doubtful; see the notes after them.", "structure": {"cell": {"a": 4.328, "c": 3.077}, "sites": [["Ti", "2e", 0, 0.5, 0.5], ["Mo", "1a", 0, 0, 0], ["Co", "1c", 0.5, 0.5, 0]], "relaxed_in": "r²SCAN", "starting_structure": "a calculated one from the Open Quantum Materials Database"}, "values": {"sites": {"Ti": {"Vzz_1e21_V_per_m2": 1.34, "asymmetry": 0.09, "isotope": "49Ti", "quadrupole_coupling_size_MHz": 8.01, "highest_NQR_line_MHz": 1.71}, "Mo": {"Vzz_1e21_V_per_m2": -4.55, "asymmetry": 0.0, "isotope": "95Mo", "quadrupole_coupling_size_MHz": 2.42, "highest_NQR_line_MHz": 0.726}, "Co": {"Vzz_1e21_V_per_m2": 4.47, "asymmetry": 0.0, "Vzz_axis": "along c", "isotope": "59Co", "quadrupole_coupling_size_MHz": 45.4, "highest_NQR_line_MHz": 9.74}}}, "ground_state": {"method": "r²SCAN", "program": "dft", "energy_above_hull_meV_per_atom": 62, "magnetic_order": "ferromagnetic"}, "notes_on_the_results": {"notes": ["By Löwdin's projections, Co's d orbitals hold 7.83 electrons, and dxy + dx²−y² − (dxz + dyz)/2 − dz² is +0.04, with z along the axis of Vzz. These counts move charge from anions to cations, so they compare only between sites with like neighbours, and to about 0.03 electron. A positive imbalance makes Vzz more positive, but uneven p orbitals, which aren't counted, often outweigh it.", "At Ti and Mo, a coarser mesh of k-points may change the gradient by up to a quarter, or by 0.04 × 10²¹ V/m² where it is small."]}, "run_times": {"this_property": ["r²SCAN single point with electric field gradients, 2 runs (4 atoms, spin-polarised): 34 s (6,664 k-points) and 69 s (16,848 k-points) on 16 vCPUs (AMD EPYC).", "r²SCAN single point (4 atoms, 3,584 k-points, spin-polarised): 2.6 min on 4 vCPUs (Intel Xeon).", "Together these used 38 vCPU-minutes."]}}